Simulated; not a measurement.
{"step": "Al(N(CH3)2)Cl2* → AlCl2* + N(CH3)2*", "face": "θ-CuAl₂(001)", "about": "Part of a network of reactions for the thermal atomic layer deposition of CuAl2 on itself. The slab was cut from the crystal at rev-vdW-DF2's lattice (a = 6.044, c = 4.870 Å), and is 7.1 Å thick, with its lowest 55% of atoms held and Al outermost. In rev-vdW-DF2 it had the lowest surface energy of 29 endings of 9 low-index faces that aren't polar, each in its smallest cell, at chemical potentials midway between those of the film's equilibria with its two neighbouring solids. In rev-vdW-DF2's tests of this slab with Cl, CO and an adatom, a finer k-mesh than the energies' moved an energy of adsorption by up to 0.07 eV (5.8%), a wider cell (where the site was the same) by 0.02 eV (1.8%), and more held layers by 0.10 eV (8.0%), where the percentages are of those energies' mean size. The film is taken to be this form of the crystal, though it may grow in another, or be amorphous.", "method": "Plane-wave PAW DFT in our DFT code. rev-vdW-DF2 made the structures and vibrations, from starts that learned potentials proposed, and r²SCAN+rVV10, optB88-vdW and RPBE are single points on those structures. optB88-vdW is close kin to rev-vdW-DF2, so their agreement shows little, and RPBE has no dispersion, so it binds large fragments too weakly. A star marks what is adsorbed. Each fragment is alone in its cell on a clean face, where a film that grows is crowded and rough. Energies are electronic, with no zero-point energy unless they say so. The slab is Al64Cu24, with its lowest 48 atoms held, in a cell of 1.46 nm² by 25 Å, with a dipole correction. Its k-mesh is 3×3 for structures and 3×3 for energies, which are extrapolated from a Gaussian smearing of 0.2 eV. Each energy had a search for lower electronic states. rev-vdW-DF2's also tested for a magnet, and the other methods have spin only where it found one. Wavenumbers are with the slab held still, so by the reduced mass the stretch of a bond to one of its atoms is too low, by up to about half where that atom is much the lighter. Reactants and products are each at their lowest found, and apart, from runs that aren't among those timed here. Free molecules and solids were relaxed in rev-vdW-DF2 too, in cells and meshes of their own, and each method has one cutoff for them and the slab. Atoms count as bonded within 1.22 times the sum of their covalent radii plus 0.1 Å, and hollows of different stacking aren't told apart.", "search": "The learned potential PET-MAD began 18 scans and 40 guesses with the bonds half made, and refined the lowest, which it also tried at 24 other places. Another learned potential climbed from 32 copies of the lowest tops. DFT tried 3 of the lowest paths, and a lower one may exist. Moves between sites and conformers are taken to be faster than the step. One calculator jumped between all these structures, which is the likely cause of any warning on its trajectory's energy.", "known_errors": ["Against 15 barriers of small molecules on Ru, Rh, Ir and NiAl, derived from measurements (three are those of functionals that match molecular beams, one of them RPBE), the mean absolute error was 0.41 eV (46% of the mean size) in rev-vdW-DF2, 0.50 (55%) in r²SCAN+rVV10, 0.35 (39%) in optB88-vdW and 0.16 (18%) in RPBE. On average rev-vdW-DF2 put the 7 from the gas 0.56 eV (77%) too low, the 5 splittings on the surface 0.29 eV (31%) too low and the 3 recombinations 0.28 eV (22%) too high. In rev-vdW-DF2, 29 differences between them of over 0.2 eV (0.87 on average) were 58% off, and 86% had the right sign. So rev-vdW-DF2 missed our pass mark (0.2 eV and 25%, with differences under 50% off and 85% right in sign). RPBE met it. Trends between faces are barely tested. No measured case had a halogen, a precursor or a large ligand, or was on Mo or a silicide.", "In all 26 whole reactions that were checked against tabulated enthalpies (of metal halides, carbonyls and RuO₄), all four methods put the way from the gaseous precursor to the film too far uphill, by a mean 1.6 to 1.9 eV a molecule (47% to 57% of the mean size). Their spread doesn't show this error, and how it's shared among the steps is unknown.", "A random 162 steps were searched again on PET-MAD alone, about three times as hard and from another seed. In rev-vdW-DF2 its top was over 0.1 eV lower (about 14% of a typical barrier) in 24, and that much higher in 11. Only 10 of the lower ones were converged saddles that lead to the products, and those were at most 0.5 eV lower.", "As a test of the program alone, VASP made r²SCAN+rVV10 single points on the same structures for 1099 steps of smaller fragments without spin. Its barriers differed from our DFT code's by a mean 0.004 eV (0.6% of their mean size), and by at most 0.03."], "outcome": "The top is a saddle that was converged on DFT's forces, with a negative curvature along its mode. DFT relaxations from its two sides gave the structures before and after it. Those could stop at 0.05 eV/Å, so either may be a shelf and no true minimum.", "top_above_the_reactants_eV": {"rev-vdW-DF2": 0.99, "r²SCAN+rVV10": 1.22, "optB88-vdW": 0.98, "RPBE": 0.9, "range": "0.32 eV, 31% of their mean size (0.24 eV without RPBE)"}, "top_above_the_free_molecule_eV": {"rev-vdW-DF2": -1.3, "r²SCAN+rVV10": -1.24, "optB88-vdW": -1.39, "RPBE": -0.28, "range": "1.11 eV, 105% of their mean size (0.15 eV without RPBE)", "signs": "agree"}, "reaction_energy_eV": {"rev-vdW-DF2": 0.53, "r²SCAN+rVV10": 0.51, "optB88-vdW": 0.51, "RPBE": 0.4, "range": "0.13 eV, 27% of their mean size (0.02 eV without RPBE)", "signs": "agree"}, "rates": {"about": "By transition-state theory, at kT/h over the highest in free energy of the top and the two sides, with no tunnelling, diffusion or count of equivalent paths. Where two fragments meet, a constant is per site, and is to be multiplied by both coverages. The adsorbate's atoms vibrate harmonically on a rigid slab, with imaginary modes and those under 50 cm⁻¹ raised to that, which understates the entropy of what is loosely bound.", "°C": [200, 300, 400], "forward": {"rev-vdW-DF2_zero_point_change_to_the_top_eV": -0.06, "rev-vdW-DF2_prefactor_over_the_top_at_300_°C_per_s": "1.9e+13", "log10_rate_constant_per_s": {"rev-vdW-DF2": [3.4, 5.1, 6.4], "r²SCAN+rVV10": [0.9, 3.1, 4.7], "optB88-vdW": [3.4, 5.2, 6.5], "RPBE": [4.3, 6.0, 7.1], "range": [3.4, 2.9, 2.4], "range_without_RPBE": [2.5, 2.1, 1.8]}}, "backward": {"rev-vdW-DF2_zero_point_change_to_the_top_eV": -0.01, "rev-vdW-DF2_prefactor_over_the_top_at_300_°C_per_s": "3.1e+12", "log10_rate_constant_per_s": {"rev-vdW-DF2": [7.7, 8.5, 9.1], "r²SCAN+rVV10": [5.1, 6.4, 7.3], "optB88-vdW": [7.6, 8.5, 9.1], "RPBE": [7.3, 8.2, 8.9], "range": [2.6, 2.1, 1.8], "range_without_RPBE": [2.6, 2.1, 1.8]}}, "from_the_gas": {"about": "Of an ideal gas that is trapped at every collision, and then either leaves or takes this step, on 15 sites a nm².", "collisions_per_site_and_s_at_10_Pa": [6800.0, 6200.0, 5700.0], "log10_chance_per_collision": {"rev-vdW-DF2": [0.0, 0.0, 0.0], "r²SCAN+rVV10": [0.0, 0.0, 0.0], "optB88-vdW": [0.0, 0.0, 0.0], "RPBE": [-2.1, -2.5, -2.8], "range": [2.1, 2.5, 2.8], "range_without_RPBE": [0.0, 0.0, 0.0]}}}, "in_rev-vdW-DF2": {"apart": {"Al(N(CH3)2)Cl2*": "Al to 2 Al; N to 1 Al; Cl to 1 Al", "AlCl2*": "Al to 2 Al; Cl to 1 Al", "N(CH3)2*": "N to 2 Al"}, "along_the_path": {"before": {"eV_against_the_top_on_the_structures_mesh": -0.98, "parting_Al1–N6_Å": 1.95, "bonded": "Al to 3 Al; N to 1 Al; Cl to 1 Al"}, "top": {"eV_against_the_top_on_the_structures_mesh": 0.0, "parting_Al1–N6_Å": 3.14, "bonded": "Al to 3 Al; N to 1 Al; Cl to 1 Al"}, "after": {"eV_against_the_top_on_the_structures_mesh": -0.05, "parting_Al1–N6_Å": 3.96, "bonded": "Al to 3 Al; N to 1 Al; Cl to 1 Al"}}, "at_the_top": {"bonds_to_the_slab_Å": {"Al1–Al(s)": [2.67, 2.68, 2.88], "N6–Al(s)": [1.87], "Cl12–Al(s)": [2.45]}, "own_bonds_Å": {"C2–N6": 1.46, "N6–C7": 1.46, "Al1–Cl11": 2.13, "Al1–Cl12": 2.28}, "bader_charge_e": -1.32, "bader_charges_e": {"Al1": 1.14, "C2": 0.32, "N6": -1.35, "C7": 0.33, "Cl11": -0.81, "Cl12": -0.88}, "work_function_eV": {"clean": 4.06, "with_it": 4.49}, "largest_move_of_a_slab_atom_Å": 0.52, "wavenumbers_cm-1": "65i 47 57 68 91 95 130 137 148 171 193 218 243 268 318 343 492 504 914 1033 1065 1104 1122 1210 1381 1404 1410 1423 1433 1448 2801 2838 2916 2927 2971 2976", "structure_Å": "Al1 0.00 0.00 2.23; C2 1.48 -3.28 2.88; H3 0.56 -3.51 2.31; H4 2.07 -4.22 2.97; H5 1.17 -2.98 3.90; N6 2.23 -2.21 2.23; C7 3.34 -1.80 3.08; H8 3.94 -1.01 2.60; H9 4.03 -2.65 3.31; H10 2.98 -1.40 4.04; Cl11 -0.74 -0.75 4.08; Cl12 1.94 1.16 2.55; Al(s) -1.22 1.44 0.33; Al(s) -0.13 -1.34 -0.08; Al(s) 1.88 0.66 0.15; Al(s) 2.60 -2.39 0.40"}}, "notes": ["No barrier was sought between the gas and its adsorbed state."], "run_times": ["a search for a fragment's poses with the learned potential PET-MAD (100 atoms): 466 s on 16 vCPUs (Intel Xeon).", "a search for a step's saddles with the learned potential PET-MAD (100 atoms): 851 s on 16 vCPUs (AMD EPYC).", "rev-vdW-DF2 search for a saddle and its ends in our DFT code, with the learned potential PET-MAD choosing the steps (100 atoms): 1,479 s on 16 vCPUs (AMD EPYC).", "rev-vdW-DF2 relaxation of a slab in our DFT code (88 atoms): 45 s on 16 vCPUs (AMD EPYC).", "rev-vdW-DF2 single point on a slab in our DFT code, with a search for lower electronic states, 3 runs (88 to 100 atoms): 29 to 347 s each on 16 vCPUs (AMD EPYC, Intel Xeon).", "r²SCAN+rVV10 single point on a slab in our DFT code, with a search for lower electronic states, 2 runs (88 to 100 atoms): 112 to 151 s each on 16 vCPUs (AMD EPYC).", "optB88-vdW single point on a slab in our DFT code, with a search for lower electronic states, 2 runs (88 to 100 atoms): 32 to 48 s each on 16 vCPUs (AMD EPYC).", "RPBE single point on a slab in our DFT code, with a search for lower electronic states, 2 runs (88 to 100 atoms): 34 to 88 s each on 16 vCPUs (AMD EPYC, Intel Xeon).", "searches for saddles and their ends with a learned potential, and not DFT (100 atoms): 32 s on one shared H100.", "rev-vdW-DF2 force constants of an adsorbate by finite differences in our DFT code, 2 runs (100 atoms): 947 to 3,469 s each on 16 vCPUs (AMD EPYC, Intel Xeon)."]}